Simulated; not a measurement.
{"formula": "Na4PdGeO6", "space_group": "C2", "property": "electric field gradients and quadrupole couplings", "method": {"name": "r²SCAN", "program": "dft", "known_error": "In our tests on 74 crystals, 83 quadrupole couplings of various elements lay typically 10% from the measured ones, and within 25% four times in five, though small ones can be far off."}, "notes": ["The gradients are for atoms at rest. Vzz is the tensor's principal value of largest size. A coupling is the size of eQVzz/h, for the isotope's tabulated quadrupole moment Q (Stone, IAEA, INDC(NDS)-0833, 2021). A site's number counts its element's sites in the structure's order.", "The remaining notes are on the crystal's structure and ground state.", "In our tests on compounds of Rh, Ir, Pd, Pt or Au with oxygen or a halogen, the gap in r²SCAN was typically 30 to 50% narrower than HSE06's, which may itself be too wide."], "caution": "Some of these results are doubtful; see the notes after them.", "values": {"sites": {"Na1": {"Vzz_1e21_V_per_m2": -1.85, "asymmetry": 0.54, "Vzz_axis": "at 38° to its shortest bond (to O)", "isotope": "23Na", "quadrupole_coupling_size_MHz": 4.64, "highest_NQR_line_MHz": 2.43}, "Na2": {"Vzz_1e21_V_per_m2": -1.42, "asymmetry": 0.6, "Vzz_axis": "at 42° to its shortest bond (to O)", "isotope": "23Na", "quadrupole_coupling_size_MHz": 3.58, "highest_NQR_line_MHz": 1.89}, "Na3": {"Vzz_1e21_V_per_m2": -2.37, "asymmetry": 0.12, "Vzz_axis": "at 13° to its shortest bond (to O)", "isotope": "23Na", "quadrupole_coupling_size_MHz": 5.97, "highest_NQR_line_MHz": 2.99}, "Na4": {"Vzz_1e21_V_per_m2": 1.12, "asymmetry": 0.01, "Vzz_axis": "at 61° to its shortest bond (to O)", "isotope": "23Na", "quadrupole_coupling_size_MHz": 2.81, "highest_NQR_line_MHz": 1.41}, "Pd": {"Vzz_1e21_V_per_m2": null}, "Ge": {"Vzz_1e21_V_per_m2": 1.82, "asymmetry": 0.37, "isotope": "73Ge", "quadrupole_coupling_size_MHz": 8.63, "highest_NQR_line_MHz": 1.42}, "O1": {"Vzz_1e21_V_per_m2": -11.2, "asymmetry": 0.86, "isotope": "17O", "quadrupole_coupling_size_MHz": 6.92, "highest_NQR_line_MHz": 1.87}, "O2": {"Vzz_1e21_V_per_m2": -11.5, "asymmetry": 0.91, "isotope": "17O", "quadrupole_coupling_size_MHz": 7.15, "highest_NQR_line_MHz": 1.92}, "O3": {"Vzz_1e21_V_per_m2": -11.4, "asymmetry": 0.89, "isotope": "17O", "quadrupole_coupling_size_MHz": 7.04, "highest_NQR_line_MHz": 1.9}}}, "structure": {"cell": {"a": 5.287, "b": 9.158, "c": 5.61, "beta": 108.71}, "sites": [["Na", "2a", 0, 0, 0], ["Na", "2a", 0, 0.3156, 0], ["Na", "2a", 0, 0.6642, 0], ["Na", "2b", 0, 0.1587, 0.5], ["Pd", "2b", 0, 0.826, 0.5], ["Ge", "2b", 0, 0.4917, 0.5], ["O", "4c", 0.1987, 0.6514, 0.704], ["O", "4c", 0.2335, 0.477, 0.2966], ["O", "4c", 0.2436, 0.3482, 0.7041]], "relaxed_in": "r²SCAN", "starting_structure": "a calculated one from the Open Quantum Materials Database"}, "ground_state": {"method": "r²SCAN", "program": "dft", "energy_above_hull_meV_per_atom": 19, "magnetic_order": "none"}, "notes_on_the_results": {"notes": ["In 10²¹ V/m², Vzz comes out as +1.04 (asymmetry 0.01) at Pd. That isn't given as a value, since it's what is left of large parts that cancel, on which our codes have disagreed.", "Where the asymmetry is near 1, Vzz's sign and axis say little."]}, "run_times": {"this_property": ["r²SCAN single point with electric field gradients (12 atoms, 288 k-points): 33 s on 4 vCPUs (Intel Xeon)."]}}